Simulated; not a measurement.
{"series": "Al(CH3)Cl* → AlCl* + CH3* on Al₃Ta(110)", "what_changes": "the layer that covers the face", "about": "These values are gathered from the members' own records, and the series may have further members that aren't given here. A pair of members is compared in the methods that have both. The methods disagree on it if two put it in opposite orders, each by more than any stated margin, and it's otherwise too close to tell if one is within that margin. Signs are counted likewise. A percentage is null where the mean size is within the margin. Agreement between methods doesn't show that they're right.", "quantities": [{"quantity": "the top above the reactants, in eV", "methods_and_checks": ["Plane-wave PAW DFT. rev-vdW-DF2 made the structures and vibrations, from starts that learned potentials proposed, and r²SCAN+rVV10, optB88-vdW and RPBE are single points on those structures. optB88-vdW is close kin to rev-vdW-DF2, so their agreement shows little. RPBE has no dispersion, so it binds large fragments too weakly, to the slab and to each other. A star marks what is adsorbed. Energies are electronic, with no zero-point energy unless they say so. PET-MAD ran with D3 dispersion. A covered cell keeps its whole layer, and no barrier to getting through that is counted. Against 15 barriers of small molecules on Ru, Rh, Ir and NiAl, derived from measurements (three are those of functionals that match molecular beams, one of them RPBE), the mean absolute error was 0.41 eV (46% of the mean size) in rev-vdW-DF2, 0.50 (55%) in r²SCAN+rVV10, 0.35 (39%) in optB88-vdW and 0.16 (18%) in RPBE. On average rev-vdW-DF2 put the 7 from the gas 0.56 eV (77%) too low, the 5 splittings on the surface 0.29 eV (31%) too low and the 3 recombinations 0.28 eV (22%) too high. In rev-vdW-DF2, 29 differences between them of over 0.2 eV (0.87 on average) were 58% off, and 86% had the right sign. So rev-vdW-DF2 missed our pass mark (0.2 eV and 25%, with differences under 50% off and 85% right in sign). RPBE met it. Trends between faces are barely tested. No measured case had a halogen, a precursor or a large ligand, or was on Mo or a silicide. That check is of clean faces. Among spectators only two values were checked, water's binding among O on Ru and CO's barrier to burning among O on Rh (with 0.44 of a layer, against the measured 0.5), and the mean absolute error was 0.18 eV (20% of the mean size) in rev-vdW-DF2, 0.33 (37%) in r²SCAN+rVV10, 0.18 (21%) in optB88-vdW and 0.27 (30%) in RPBE. These are too few for a pass."], "members": [{"member": "none", "rev-vdW-DF2": 0.75, "r²SCAN+rVV10": 0.8, "optB88-vdW": 0.74, "RPBE": 0.64}, {"member": "C*, 13 in the cell, or 9.3 a nm²", "note": "On the lowest proposed path DFT couldn't converge this step's saddle, so the barrier is only an estimate, which may be too high or too low. Its own record lists doubts. ", "rev-vdW-DF2": 0.2, "r²SCAN+rVV10": 0.28, "optB88-vdW": 0.37, "RPBE": 0.24}], "agreement": {"margin": 0.05, "all methods but RPBE": {"on_each_member's_sign": {"agree": 2, "disagree": 0}, "on_each_pair's_order": {"agree": 1, "disagree": 0}}, "all methods": {"on_each_member's_sign": {"agree": 2, "disagree": 0}, "on_each_pair's_order": {"agree": 1, "disagree": 0}}, "r²SCAN+rVV10 against rev-vdW-DF2": {"on_each_member's_sign": {"agree": 2, "disagree": 0}, "on_each_pair's_order": {"agree": 1, "disagree": 0}, "mean_difference": 0.065, "mean_absolute_difference_as_percent_of_the_mean_size": 13.7, "mean_absolute_difference_in_changes_between_members_as_percent_of_their_mean_size": 5.5}, "optB88-vdW against rev-vdW-DF2": {"on_each_member's_sign": {"agree": 2, "disagree": 0}, "on_each_pair's_order": {"agree": 1, "disagree": 0}, "mean_difference": 0.08, "mean_absolute_difference_as_percent_of_the_mean_size": 18.9, "mean_absolute_difference_in_changes_between_members_as_percent_of_their_mean_size": 32.7}, "RPBE against rev-vdW-DF2": {"on_each_member's_sign": {"agree": 2, "disagree": 0}, "on_each_pair's_order": {"agree": 1, "disagree": 0}, "mean_difference": -0.035, "mean_absolute_difference_as_percent_of_the_mean_size": 15.8, "mean_absolute_difference_in_changes_between_members_as_percent_of_their_mean_size": 27.3}}}]}